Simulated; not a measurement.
{"formula": "BaMnF5", "space_group": "P2_12_12_1", "property": "magnetic ordering temperature, exchange couplings and magnons", "method": {"name": "r²SCAN+U (U = 1.7 eV on Mn) fit to collinear orders' energies, with a classical Monte Carlo", "program": "The DFT code and UppASD 6.0.2", "known_error": "On oxides and fluorides with a U it was mostly too low, and came within a quarter of the measured ordering temperature for 7 of 9 in our first test but only 1 of 11 in a second, where it gave 0.1 to 2 times the measured one, and it was far too high for a ferromagnetic iodide."}, "notes": ["These values belong to the calculated collinear order, which may well not be the real one, and another order would have others.", "The couplings are from the energies of collinear orders, with the relaxed crystal held. 15 runs were made, in cells of up to 56 atoms. The k-meshes have 12 to 24 points.", "The Curie–Weiss temperature is much rougher than an ordering temperature, and can have the wrong sign where couplings compete.", "A coupling's neighbours are the number of such pairs that an atom of its first site has, on average.", "With the same couplings, quantum spins S would have mean-field and Curie–Weiss temperatures (S + 1)/S times as large as these classical ones.", "With a U the couplings and magnons may still be too strong. Classical spins order too low, which can hide that in the temperature.", "The remaining notes are on the crystal's structure and ground state.", "In our tests on five chlorides and bromides, the gap in r²SCAN with a U was up to 1.5 eV too narrow. We have tested no fluoride, whose gap may be several eV too narrow.", "r²SCAN+U can choose the wrong magnetic order, or give one to a crystal that really has none."], "caution": "The crystal's structure or ground state is in some doubt; see the notes after the results.", "structure": {"cell": {"a": 4.836, "b": 5.82, "c": 14.148}, "sites": [["Ba", "4a", 0.2362, 0.1301, 0.1617], ["Mn", "4a", 0.1568, 0.114, 0.4159], ["F", "4a", -0.0012, 0.8857, 0.4874], ["F", "4a", 0.0533, 0.8755, 0.003], ["F", "4a", 0.1463, 0.615, 0.1651], ["F", "4a", 0.1942, 0.1293, 0.8226], ["F", "4a", 0.2047, 0.6465, 0.8416]], "relaxed_in": "r²SCAN+U (U = 1.7 eV on Mn)", "starting_structure": "a measured one from the Crystallography Open Database"}, "values": {"curie_temperature_K": 12, "mean_field_temperature_K": 31, "curie_weiss_temperature_K": 31, "model_keeps_the_order": true, "magnon_bandwidth_meV": 7.6, "spin_wave_stiffness_meV_Å2": 5.1, "exchange_stiffness_pJ_per_m": 0.08, "mean_spins_with_what_they_induce_μB": {"Mn": 4.0}, "chief_couplings": [{"pair": "Mn–Mn", "distance_Å": 3.74, "neighbours": 2, "J_meV": 3.52}, {"pair": "Mn–Mn", "distance_Å": 4.84, "neighbours": 2, "J_meV": 0.14}, {"pair": "Mn–Mn", "distance_Å": 5.43, "neighbours": 2, "J_meV": -0.02}, {"pair": "Mn–Mn", "distance_Å": 5.73, "neighbours": 2, "J_meV": 0.31}, {"pair": "Mn–Mn", "distance_Å": 5.82, "neighbours": 2, "J_meV": 0.04}]}, "ground_state": {"method": "r²SCAN+U", "program": "dft", "energy_above_hull_meV_per_atom": 0, "magnetic_order": "ferromagnetic", "kind_of_order_is_decided_in_this_method": false}, "notes_on_the_results": {"notes": ["They are fitted to E = −Σ J e·e over pairs of unit vectors, so a positive J favours parallel spins. There are 7 couplings, out to 7.3 Å, which take in those of longer bonds. Of the couplings, 2 are too small to tell from none, and taken as none. The fit misses the energies by 0.02 meV per spin, where those energies span 7.6 meV per spin.", "All of one atom's couplings add up to: Mn +7.97 meV.", "In the model this order is stable against every small turn, so no spiral, canting or other order lies lower.", "The magnons are from linear spin-wave theory without anisotropy. Their stiffness is the geometric mean of three principal values that run from 1.5 to 12 meV Å².", "The remaining notes are on the crystal's structure and ground state.", "The magnetic order is undecided, since the lowest states are too close to rank with confidence.", "The gap depends on the order: in r²SCAN+U and on the same k-points, another state, with opposed spins and no net moment, has a gap that is 0.11 eV wider."]}, "run_times": {"this_property": ["r²SCAN+U single point, 14 runs (spin-polarised): from 12 s (28 atoms, 24 k-points) to 40 s (56 atoms, 15 k-points) on 16 vCPUs (AMD EPYC), summing to 5.8 min.", "r²SCAN+U single point (28 atoms, 24 k-points, spin-polarised): 46 s on 4 vCPUs (AMD EPYC).", "UppASD, classical Heisenberg Monte Carlo temperature scan with the model's ground state and spin waves (4 spins and 20 couplings per cell, supercells of some thousands of spins): 16 s on 16 vCPUs (AMD EPYC).", "Together these used 1.7 vCPU-hours."]}}